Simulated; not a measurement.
{"compound": "Co(C5Me5)(cod)", "formula": "C18H27Co", "g_per_mol": 302.3, "ligands_with_charges_guessed_from_their_bond_lengths": {"C5Me5": "Cc1c(C)c(C)[c-](C)c1C, bound by 5 C", "cod": "C1CC=CCCC=C1, bound by 4 C"}, "crystal": "The start is a measured structure (at 150 K, Fernando Hung-Low et al., 2012, doi:10.1039/c1cc15458c; COD 7107159). As it's used here, it's in P2_1/c and is made of molecules, with 4 C18H27Co in a primitive cell.", "method": "Plane-wave PAW DFT in VASP 6.6.1, at 520 eV, without spin–orbit coupling. rev-vdW-DF2 relaxed the crystal, with its cell and in its starting symmetry unless a mode at Γ proved clearly unstable, and the free molecule. r²SCAN-D4, r²SCAN+rVV10 and, in all but the dearest crystals, PBE0-D4 are single points on those structures. The compound is taken to stay this crystal and to evaporate whole: melting, other crystal forms, the loss of a ligand and decomposition weren't calculated, so a value doesn't show that it can be sublimed. Each molecule is in a cube that keeps it over 9 Å from its images, with a dipole correction. The crystal's k-mesh is 2×2×1 for its energies, in a primitive cell of 9.1×12.4×14.3 Å, and repeats over at least 10.5 Å for its relaxation. PBE0's exact exchange is cut off at 7 Å in both phases. No larger or smaller molecule was tried in the vapour. Its vibrations weren't calculated, so it has no vapour pressure, and the crystal's stability is untested.", "known_errors": ["In a check against measurements, rev-vdW-DF2 met our marks for enthalpies and temperatures, but missed our mark for changes between like compounds. They're mostly halides, carbonyls, cyclopentadienyls and β-diketonates, with no amide or alkoxide. Some vibrations, single points and gases' shapes were redone after its first scores.", "On 69 measured crystals the enthalpy's mean error was 13% in rev-vdW-DF2, 13% in r²SCAN-D4, 19% in r²SCAN+rVV10 and 11% in PBE0-D4, with biases of +8%, +3%, +17% and +3%. Part of that is the measurements', as two of one compound differ by 13% on average, in the 39 that have several. In rev-vdW-DF2 the change between 92 like pairs was off by 14 kJ/mol (81% of its mean size), with the right sign in 40 of the 53 changes of 10 kJ/mol or more.", "On 29, the kelvins at which a measured pressure is reached were off by 8%, 12%, 8% and 12%, in that order of methods, and the pressures by a mean 1.0, 1.6, 1.0 and 1.7 powers of ten. For the 16 metal-organics, hypothetical packings included, log10 of the calculated pressure over the measured one averaged +1.2, +1.9, +0.1 and +2.4, and 9 M(acac)3's entropies of sublimation were 12 to 20% too high, which r²SCAN+rVV10's high enthalpies offset.", "Hypothetical packings were off by 24% in 25 enthalpies and 15% in 6 temperatures, in rev-vdW-DF2. The worst temperature, ZrBr4's, was off by -44%.", "A second DFT program, our DFT code, repeated 44 early crystals' static energies on the same structures. It differed by a mean 1.5% in r²SCAN+rVV10, but was always lower in rev-vdW-DF2: by 4 to 7% for compounds with carbon, and by up to 18% for halides.", "In small crystals, 680 eV (six tested) or finer grids (five) moved the static energies by 0.6% at most. Another 3 Å on the least vacuum and the mesh's least repeat (eleven) moved them by up to 0.3%, or 2% in SbI3. A larger cell for the vibrations moved six crystals' entropies by up to 1.6%, and their lowest optical modes by up to 7%, but in 39 whose first cell had forces of over 0.04 eV/Å it moved the entropy by up to 6%, and in 17 of those a low mode by 10 to 58%. ", "For a random 30 early molecules of over 35 atoms, a longer search of the gas's shapes, from another seed, gained at most 0.6 kJ/mol (0.3% of the static energy). "], "spin": {"net_unpaired_electrons": "0", "about": "No other spin of the crystal's own molecule was calculated."}, "sublimation": [{"change": "Co(C5Me5)(cod), crystal → Co(C5Me5)(cod), gas", "static_energy_kJ_per_mol": {"rev-vdW-DF2": 111.0, "r²SCAN-D4": 99.0, "r²SCAN+rVV10": 115.8, "PBE0-D4": 92.7, "range": "23.1 kJ/mol, 22% of their mean size"}, "enthalpy_at_298_K_kJ_per_mol_guessed_as_2RT_less": {"rev-vdW-DF2": 106.0, "r²SCAN-D4": 94.1, "r²SCAN+rVV10": 110.8, "PBE0-D4": 87.8, "range": "23.0 kJ/mol, 23% of their mean size"}}], "parts_of_the_first_static_energy_kJ_per_mol": {"parting_the_rigid_molecules_in_rev-vdW-DF2": 114.1, "their_relaxing_in_the_gas_in_rev-vdW-DF2": -3.1, "the_D4_term_of_r²SCAN-D4": 68.8, "the_D4_term_of_PBE0-D4": 107.3}, "in_rev-vdW-DF2": {"mean_bonds_Å": {"measured": {"Co–C": 2.058}, "relaxed_crystal": {"Co–C": 2.05}, "gas": {"Co–C": 2.048}}, "crystal": {"density_g_per_cm3": 1.345, "short_contacts_between_molecules_Å": {"C···H": 2.62, "H···H": 2.07, "C···C": 3.4}, "space_group": "P2_1/c", "hall_symbol": "-P 2ybc", "cell_Å_and_degrees": [12.355, 9.123, 14.313, 90.0, 112.258, 90.0], "fractional_sites": "Co 0.2482 0.8416 0.1674; C 0.4833 0.8483 0.1156; C 0.2763 0.0758 0.0055; C 0.5029 0.8121 0.3406; C 0.1725 0.1825 0.1678; C 0.3129 0.0229 0.3763; C 0.1273 0.6688 0.9875; C 0.0230 0.7065 0.1559; C 0.1840 0.5520 0.0683; C 0.1192 0.6352 0.2474; C 0.1155 0.8132 0.0349; C 0.0724 0.8317 0.1136; C 0.2708 0.6246 0.1628; C 0.2398 0.6631 0.2460; C 0.4043 0.9194 0.1596; C 0.3125 0.0208 0.1115; C 0.4130 0.9029 0.2627; C 0.2652 0.0691 0.1850; C 0.3282 0.9979 0.2787; H 0.4428 0.8452 0.0325; H 0.5053 0.7351 0.1433; H 0.5669 0.9088 0.1366; H 0.3336 0.1664 0.0013; H 0.1862 0.1183 0.9762; H 0.2816 0.9893 0.9536; H 0.5902 0.8631 0.3628; H 0.5101 0.7012 0.3130; H 0.4837 0.8011 0.4094; H 0.1167 0.1576 0.2103; H 0.1154 0.1920 0.0876; H 0.2124 0.2913 0.1932; H 0.3671 0.1155 0.4189; H 0.3384 0.9259 0.4257; H 0.2213 0.0485 0.3637; H 0.0425 0.6311 0.9303; H 0.1848 0.6881 0.9455; H 0.9529 0.7496 0.1785; H 0.9805 0.6249 0.0962; H 0.2281 0.4685 0.0394; H 0.1169 0.4923 0.0865; H 0.1031 0.5158 0.2516; H 0.1166 0.6831 0.3172; H 0.1064 0.9080 0.9854; H 0.0370 0.9403 0.1189; H 0.3635 0.6018 0.1789; H 0.3106 0.6647 0.3212"}, "gas": {"Co(C5Me5)(cod)": {"search": "The learned potential OrbMol-v2 relaxed 16 shaken starts, with any groups turned, and no other isomer tried. DFT relaxed the shape that it has in the crystal's start, and the potential's lowest. They ended within 0.3 kJ/mol. One ring was then turned halfway to its next atom and it was relaxed again, which gained under 0.3 kJ/mol, if anything.", "ligand_atoms_at_bonding_distance": "Co has 9 C", "dipole_D": 1.66, "structure_Å": "Co 0.104 -0.019 0.006; C -1.615 2.605 0.915; C -1.660 1.714 -2.151; C -1.659 -0.013 2.693; C -1.674 -1.461 -2.264; C -1.706 -2.575 0.754; C 2.316 -1.633 1.069; C 2.668 1.412 0.458; C 2.642 -1.525 -0.428; C 2.364 1.517 -1.047; C 1.330 -0.561 1.488; C 1.469 0.829 1.198; C 1.460 -0.922 -1.178; C 1.358 0.467 -1.476; C -1.565 1.204 0.394; C -1.579 0.804 -0.968; C -1.568 0.005 1.200; C -1.593 -0.647 -1.013; C -1.608 -1.144 0.328; H -1.183 3.318 0.197; H -1.062 2.707 1.861; H -2.656 2.921 1.112; H -2.710 1.985 -2.361; H -1.261 1.243 -3.060; H -1.104 2.649 -1.985; H -2.683 0.244 3.017; H -0.979 0.719 3.158; H -1.424 -1.004 3.106; H -1.358 -2.500 -2.093; H -1.042 -1.047 -3.066; H -2.709 -1.489 -2.648; H -2.756 -2.884 0.909; H -1.169 -2.751 1.698; H -1.272 -3.248 0.000; H 3.234 -1.604 1.692; H 1.846 -2.613 1.265; H 2.909 2.407 0.865; H 3.560 0.789 0.637; H 2.874 -2.521 -0.839; H 3.544 -0.913 -0.592; H 3.291 1.463 -1.655; H 1.921 2.507 -1.254; H 0.764 -0.818 2.391; H 0.972 1.524 1.888; H 0.953 -1.610 -1.864; H 0.802 0.732 -2.384"}}}, "run_times": ["r²SCAN single point on a molecule, to choose its spin, in VASP (46 atoms): 102 s on 16 vCPUs (Intel Xeon).", "rev-vdW-DF2 relaxation of a crystal and its cell in VASP (184 atoms): 2,296 s on 16 vCPUs (AMD EPYC).", "single points on a crystal, up to r²SCAN+rVV10, in VASP (184 atoms): 650 s on 16 vCPUs (AMD EPYC).", "single points on a crystal, up to PBE0, in VASP (184 atoms): 4,445 s on 16 vCPUs (AMD EPYC).", "rev-vdW-DF2 single point on a molecule in its crystal's shape, in VASP (46 atoms): 163 s on 16 vCPUs (AMD EPYC).", "a search of a molecule's shapes, with the learned potential OrbMol-v2 (46 atoms): 155 s on 8 vCPUs (AMD EPYC).", "rev-vdW-DF2 relaxation of a molecule in VASP, 3 runs (46 atoms): 652 to 2,151 s each on 16 vCPUs (AMD EPYC).", "single points on a molecule, up to r²SCAN+rVV10, in VASP (46 atoms): 262 s on 16 vCPUs (AMD EPYC).", "single points on a molecule, up to PBE0, in VASP (46 atoms): 256 s on 16 vCPUs (AMD EPYC)."]}